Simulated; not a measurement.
{"formula": "Bi7O5F11", "space_group": "C2", "property": "second-order optical susceptibility", "method": {"name": "r²SCAN perturbation theory to third order, for the electrons at low frequency with the ions held", "program": "The DFT code, with our own scripts for the figures over directions", "known_error": "In our tests on 17 crystals with gaps over 1.5 eV in r²SCAN, a main entry was typically 15% from the one measured with infrared light and at worst 3 times it, in NaNO₂, and small entries were far rougher."}, "notes": ["The response has local fields but no excitons, and keeps r²SCAN's own gap, which is about 4.6 eV on its k-mesh, though a mesh can miss the band edges.", "d is half of χ⁽²⁾, in Voigt's notation with x along a, y along b and z normal to both. Symmetry, and Kleinman's at low frequency, gives the entries that aren't listed, and all change sign in the inverted crystal.", "A powder's d is Kurtz and Perry's root mean square over orientations, which ignores phase matching. The largest d is a size, without its sign.", "Miller's ratio is the powder's d over the cube of the mean linear susceptibility.", "Where a cation has a lone pair, as Pb, Bi and Sn can, r²SCAN can greatly overstate the polar distortion, as it did in PbTiO₃ and Sn₂P₂S₆.", "The tests that give the known error had no compound of Bi.", "The values leave out spin–orbit coupling.", "The remaining notes are on the crystal's structure and ground state.", "With spin–orbit coupling a gap in r²SCAN is usually too narrow, so it needn't be nearer the real one than the gap without."], "structure": {"cell": {"a": 13.547, "b": 5.536, "c": 9.178, "beta": 95.73}, "sites": [["Bi", "2a", 0, 0, 0], ["Bi", "4c", 0.0693, 0.6078, 0.7119], ["Bi", "4c", 0.1251, 0.0232, 0.4206], ["Bi", "4c", 0.193, 0.5953, 0.1392], ["O", "2b", 0, 0.8096, 0.5], ["O", "4c", 0.0573, 0.8233, 0.2257], ["O", "4c", 0.107, 0.7295, 0.9499], ["F", "2b", 0, 0.3037, 0.5], ["F", "4c", 0.0578, 0.3321, 0.2169], ["F", "4c", 0.1418, 0.972, 0.6918], ["F", "4c", 0.179, 0.2434, 0.981], ["F", "4c", 0.1894, 0.6587, 0.4643], ["F", "4c", 0.2439, 0.9671, 0.2419]], "relaxed_in": "r²SCAN", "starting_structure": "a measured one from the Crystallography Open Database"}, "values": {"powder_d_pm_per_V": 0.66, "largest_d_with_pump_and_harmonic_polarised_alike_pm_per_V": 0.97, "light_polarised_for_that_d": "at θ = 40° from z and φ = 51° from x", "d_pm_per_V": {"d22": -0.92, "d23": 0.74, "d14": 0.41, "d16": 0.19}, "refractive_indices_for_light_polarised": {"along b": 1.916, "at θ = 84° from z and φ = 180° from x": 1.982, "at θ = 6° from z and φ = 0° from x": 2.059}, "miller_ratio_pm_per_V": 0.026}, "ground_state": {"method": "r²SCAN", "program": "dft", "energy_above_hull_meV_per_atom": 0, "magnetic_order": "none"}, "notes_on_the_results": {"notes": ["The remaining notes are on the crystal's structure and ground state.", "Without spin–orbit coupling, a wide gap in r²SCAN of an oxide of Bi is typically within about 10% of the measured edge of absorption."]}, "run_times": {"this_property": ["r²SCAN DFPT Raman tensors and χ⁽²⁾ with their ground state (23 atoms, 18 k-points, 48-point k-mesh for the density and further k-points of its own for the field's response): 2.9 min on 16 vCPUs (AMD EPYC)."]}}